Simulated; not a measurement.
{"formula": "BaSr3Co4O12", "space_group": "P1", "property": "orbital make-up of the electronic states", "method": {"name": "r²SCAN+U (U = 2.3 eV on Co), with Löwdin's projections of the states", "program": "our DFT code", "known_error": "In our tests on eleven compounds of Cr to Ni, VASP's U, which acts on other orbitals than our DFT code's, gave the d states 1 to 9 points more of the valence edge, in one made the lowest empty state another band's, and moved the d states' centre up by up to 0.4 eV and the anion's p down by up to 0.6 in the five where those were compared, while another choice of orbitals often changes a share by 10 to 60% of itself."}, "notes": ["Our DFT code projects the states on free atoms' orbitals, made orthogonal by Löwdin's method, and our own script averages over energy, so counts and shares are approximate.", "A shell's centre is the mean energy of the middle 80% of its filled states, over all its element's atoms, and its marks are the means around their 10% and 90% points. Its count includes its share of the bonds, so a formally empty shell has one too.", "What a shell has below the lowest energy that is counted, as in the 2s bands of N, O and F, is left out, so its count can be short.", "Energies are from the valence-band top, and states are counted down to −12 eV, or −17 for Ba 5p. A shell may have gaps between its marks, so its centre is a mean and needn't be a level. Weight in a distant band can pull a mark far out, and the centre too.", "The U lowers the filled states of the shell that it acts on and raises the empty ones, so these figures depend on its size.", "The shares of the highest filled and the lowest empty state are means over any states that are degenerate with them. Those within 0.3 eV can differ, since a flatter band nearby can outweigh that state.", "The rest of the states lies in shells that aren't named, such as most elements' outer s, or in no orbital, as between the atoms. Most metals' empty p shells aren't projected on, so their neighbours' counts and shares take in part of that weight.", "The empty d shells of Ba and Sr are projected on for the shares, and not for the counts.", "The d shells of Ba and Sr are wide enough to take in part of the neighbours' states, so their weight in the filled states can be too high.", "These states are calculated without spin–orbit coupling, which would split Ba 5p.", "The remaining notes are on the crystal's structure and ground state.", "In our tests on oxides, the gap in r²SCAN with a U missed measured ones by 0.5 eV on average, and was about as often too wide as too narrow.", "r²SCAN+U can choose the wrong magnetic order, or give one to a crystal that really has none.", "With a U, an order of the d orbitals can distort a crystal far more than it really does."], "caution": "The crystal's structure or ground state is in some doubt; see the notes after the results.", "values": {"filled_shells": {"Ba 5p": {"electrons_per_atom": 5.9, "centre_eV": -10.26, "lower_mark_eV": -10.4, "upper_mark_eV": -8.6}, "Co 3d": {"electrons_per_atom": 6.9, "centre_eV": -3.29, "lower_mark_eV": -5.6, "upper_mark_eV": -0.6}, "O 2p": {"electrons_per_atom": 5.0, "centre_eV": -2.28, "lower_mark_eV": -4.8, "upper_mark_eV": -0.4}}, "shares_within_0.3_eV_of_the_valence_band_top_percent": {"O 2p": 69, "Co 3d": 28, "Sr 4d": 1, "the rest": 2}, "shares_within_0.3_eV_of_the_conduction_band_bottom_percent": {"Co 3d": 75, "O 2p": 21, "Sr 4d": 1, "Ba 5d": 1, "the rest": 1}, "shares_of_the_highest_filled_state_percent": {"O 2p": 74, "Co 3d": 23, "Sr 4d": 1, "the rest": 2}, "shares_of_the_lowest_empty_state_percent": {"Co 3d": 71, "O 2p": 25, "Sr 4d": 2, "Ba 5d": 1, "the rest": 1}}, "structure": {"cell": {"a": 4.857, "b": 5.493, "c": 9.395, "alpha": 90.08, "beta": 90.67, "gamma": 90.04}, "sites": [["Ba", "1a", 0, 0, 0], ["Sr", "1a", 0.012, 0.5001, 0.5017], ["Sr", "1a", 0.5037, 0.4987, 0.1692], ["Sr", "1a", 0.5166, 0.9993, 0.6674], ["Co", "1a", 0.1764, 0.4996, 0.8305], ["Co", "1a", 0.3529, 0.9996, 0.3406], ["Co", "1a", 0.6764, 0.4997, 0.8301], ["Co", "1a", 0.8534, 0.9999, 0.3404], ["O", "1a", 0.0954, 0.2273, 0.2662], ["O", "1a", 0.1058, 0.7722, 0.2661], ["O", "1a", 0.1191, 0, 0.4922], ["O", "1a", 0.4083, 0.4997, 0.6797], ["O", "1a", 0.4327, 0.7234, 0.908], ["O", "1a", 0.4354, 0.2757, 0.9077], ["O", "1a", 0.5892, 0.0004, 0.1886], ["O", "1a", 0.6084, 0.2252, 0.4153], ["O", "1a", 0.6175, 0.7742, 0.4149], ["O", "1a", 0.9144, 0.7223, 0.752], ["O", "1a", 0.9173, 0.2769, 0.7519], ["O", "1a", 0.9367, 0.5, 0.9827]], "relaxed_in": "r²SCAN+U (U = 2.3 eV on Co)", "starting_structure": "a calculated one from the Alexandria database"}, "ground_state": {"method": "r²SCAN+U", "program": "our DFT code", "energy_above_hull_meV_per_atom": 8, "magnetic_order": "antiferromagnetic", "kind_of_order_is_decided_in_this_method": false}, "notes_on_the_results": {"notes": ["The highest energy at which Ba 5p holds most of the states is −9.99 eV, and the next band begins 3.55 eV above that.", "The remaining notes are on the crystal's structure and ground state.", "The crystal's structure is within 0.1 Å of space group Pm.", "The crystal's relaxation began in space group Pm with 20 atoms in the primitive cell, and didn't keep that symmetry.", "The magnetic order is undecided, since the lowest states are too close to rank with confidence.", "The electrons with a U may settle in several states, and this is the lowest that a search found in this cell."]}, "run_times": {"this_property": ["Our DFT code, r²SCAN+U single point with density of states, 2 runs (40 atoms, 45 k-points, 432-point k-mesh for the density of states, spin-polarised): 8.3 to 9.4 min each on 16 vCPUs (AMD EPYC).", "Of these, the runs added for the analysis of the shells (methods run: r²SCAN+U) used 2.2 vCPU-hours.", "Of these, the runs added for the analysis of the band edges (methods run: r²SCAN+U) used 2.5 vCPU-hours.", "A calculation may also rest on runs that weren't added for it."]}}